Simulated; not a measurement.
{"formula": "La2Rh5Sb2", "space_group": "P4/mmm", "property": "Mössbauer parameters", "of": {"nucleus": "121Sb"}, "method": {"name": "r²SCAN", "program": "dft", "known_error": "In our tests its isomer shifts missed 16 measured ones by 0.5 mm/s on average, and its quadrupole couplings missed 83 measured ones of various elements, three of them Sb's, by 10% in the median."}, "notes": ["The parameters are for atoms at rest. Velocities are for the γ ray of 37.13 keV. The coupling is eQVzz, for the ground level's tabulated quadrupole moment Q of −543 mb (Stone, IAEA, INDC(NDS)-0833, 2021).", "The isomer shift is against InSb, from the density at the nucleus by a straight line that is fitted to the measured shifts of 16 sites. In our tests that line put InSb itself at +0.47 mm/s, and not at zero. How well it ranks similar crystals hasn't been tested.", "Spin–orbit coupling is left out, which can move the gradients at and beside Sb. In our tests it moved some heavy elements' by next to nothing, and Bi's in Bi₂Se₃ by over half."], "values": {"sites": {"Sb": {"isomer_shift_mm_per_s": 2.0, "quadrupole_coupling_mm_per_s": -9.17, "Vzz_1e21_V_per_m2": 20.9, "asymmetry": 0, "Vzz_axis": "along c"}}}, "structure": {"cell": {"a": 4.477, "c": 9.121}, "sites": [["La", "1a", 0, 0, 0], ["La", "1b", 0, 0, 0.5], ["Rh", "1c", 0.5, 0.5, 0], ["Rh", "4i", 0, 0.5, 0.2144], ["Sb", "2h", 0.5, 0.5, 0.3384]], "relaxed_in": "r²SCAN", "starting_structure": "a guess, made by putting other elements into a known structure and scaling its cell"}, "ground_state": {"method": "r²SCAN", "program": "dft", "energy_above_hull_meV_per_atom": 148, "magnetic_order": "none"}, "notes_on_the_results": {"notes": ["By Löwdin's projections, Sb's valence shell holds 1.46 s and 3.40 p electrons, of which the p orbital along the axis of Vzz holds 1.05 electrons, and the two across it 1.18 each on average. These counts move charge from anions to cations, so they compare only between sites with like neighbours, and to about 0.03 electron. In our tests an imbalance of under 0.2 electron followed the gradient poorly. In a few test crystals an s electron was worth about −19 mm/s of shift, and a p electron +1."]}, "run_times": {"this_property": ["r²SCAN single point with electric field gradients (9 atoms, 2,250 k-points): 18 s on 16 vCPUs (AMD EPYC).", "r²SCAN single point with electric field gradients (9 atoms, 980 k-points): 28 s on 4 vCPUs (AMD EPYC).", "r²SCAN single point (9 atoms, 486 k-points): 27 s on 4 vCPUs (AMD EPYC).", "Together these used 8.5 vCPU-minutes."]}}